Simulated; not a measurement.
{"material": "amorphous Si₆₂Ca₃₈ oxynitride with 9% N", "family": "silicate glasses and oxynitrides", "design": {"base": "Si", "second": "Ca", "second_percent": 38, "third": null, "third_percent": 0, "fourth": null, "fourth_percent": 0, "nitrogen": 9}, "nominal_atomic_percent": {"Ca": 14.9, "N": 5.47, "O": 55.32, "Si": 24.31}, "method": "One cell of this glass, which learned potentials quenched from the melt and DFT then relaxed. One cell's values scatter about the glass's. Springs kept the hot anions from pairing. So fast a quench leaves more disorder than a real glass has, and the composition may really crystallise or unmix. VASP then calculated the cells in r²SCAN+rVV10 at one k-point, without spin. A cell counts as relaxed if no force is over 0.15 eV/Å. A learned potential proposes how the ions follow a strain or a field, and directions in which it slides are pinned. That can leave one cell's modulus a fifth too high. The moduli are Voigt's averages, an upper bound. Neighbours are counted within 1.32 times the cation's usual distance to its three nearest anions, and their means are over the cations. The mean bond length averages each kind of bond's median. The formation energy is from the elements' crystals and molecules, whose runs had their own cutoff and k-meshes, with no correction. The electrons' responses are plain r²SCAN's. The spectrum is of independent electrons on a finer mesh, with the empty bands raised by HSE06's shift. Tauc's line is fitted where α is 30,000 to 200,000 per cm, and no gap is given where it ends well below the cells' lowest transitions. The index is at 633 nm, from ε∞ in a finite field, with that spectrum's dispersion.", "check_against_measurements": {"summary": "Against measurements on dense films and bulk glasses of oxides and oxynitrides, this method's mean error, and its root-mean-square error in a change, were: density 1% low and 5% (45 cases); Young's modulus 18% low and 21% (29 cases); index 1% high and 3% (34 cases); dielectric constant κ 3% low and 37% (76 cases); Tauc gap 13% low and 23% (31 cases, and 1 with no value). Over amorphous materials of all sorts, they were 1% high and 2% for 50 bond lengths, and 1% high and 13% for 53 coordination numbers. No formation energy or thermal conductivity was compared.", "properties": {"density": {"bar": "met", "least_change_taken_as_resolved": "12%"}, "Young's modulus": {"bar": "missed, with an error in a change of 21% (23% among films), against a bar of 11% and 64% for predicting no change", "least_change_taken_as_resolved": "26%"}, "refractive index": {"bar": "missed, with an error in a change of 4.1% among films, against a bar of 3.5% and 19% for predicting no change", "least_change_taken_as_resolved": "7%"}, "dielectric constant κ": {"bar": "missed, with an error in a change of 37% (45% among films), against a bar of 15% and 90% for predicting no change", "least_change_taken_as_resolved": "45%"}, "Tauc gap": {"bar": "missed, with an error in a change of 23%, against a bar of 9% and 39% for predicting no change", "least_change_taken_as_resolved": "26%"}, "mean bond length": {"bar": "missed, with an error in a change of 2.7% among films, against a bar of 2% and 22% for predicting no change", "least_change_taken_as_resolved": "4%"}, "mean coordination number": {"bar": "missed, with an error in a change of 13% (15% among films), against a bar of 10% and 69% for predicting no change", "least_change_taken_as_resolved": "17%"}}}, "atoms_in_the_cell": {"Ca": 15, "N": 6, "O": 56, "Si": 25}, "density_g_per_cm3": 2.803, "youngs_modulus_gpa": 74.324, "mean_coordination": 4.775, "mean_bond_length_angstrom": 1.992, "formation_energy_ev_per_atom": -2.928, "static_dielectric_constant": 8.699, "refractive_index": 1.66, "tauc_gap_ev": 5.901, "bulk_modulus_gpa": 55.23, "shear_modulus_gpa": 29.13, "electronic_dielectric_constant": 2.708, "hse06_gap_between_levels_at_gamma_ev": 4.846, "failures": [], "structure_from_the_learned_potential": {"cubic_cell_side_angstrom": 11.123, "positions_angstrom": {"Ca": [[3.683, 2.149, 3.883], [7.41, 8.67, 10.885], [8.646, 3.91, 6.72], [2.659, 1.395, 8.537], [1.97, 9.194, 7.807], [8.421, 2.24, 9.432], [4.684, 9.903, 2.089], [5.21, 4.025, 6.691], [8.579, 5.272, 0.507], [0.046, 2.815, 3.732], [9.939, 7.76, 2.665], [3.764, 5.964, 9.379], [10.889, 6.009, 5.286], [5.293, 3.59, 0.595], [1.183, 5.006, 0.653]], "N": [[2.535, 6.437, 2.626], [6.83, 4.504, 2.11], [4.901, 8.629, 6.599], [3.14, 7.501, 5.129], [6.109, 11.019, 6.758], [8.153, 3.189, 4.468]], "O": [[3.006, 8.159, 9.493], [10.063, 2.698, 8.051], [6.861, 5.684, 4.286], [2.589, 10.128, 5.697], [9.585, 9.467, 6.331], [2.39, 3.663, 2.806], [6.053, 10.471, 0.285], [4.331, 1.368, 10.655], [1.616, 3.135, 7.735], [1.822, 1.628, 11.099], [1.145, 8.429, 0.213], [1.486, 6.811, 7.108], [4.523, 2.045, 7.44], [3.041, 9.118, 3.402], [3.699, 0.928, 1.996], [1.556, 5.537, 9.63], [8.096, 4.576, 9.227], [2.968, 10.324, 0.208], [2.069, 5.163, 5.056], [9.477, 1.073, 3.446], [5.465, 4.434, 9.62], [0.007, 7.555, 9.01], [10.335, 0.905, 10.625], [3.728, 5.54, 7.127], [5.275, 6.868, 2.401], [9.749, 9.862, 2.075], [7.854, 7.078, 1.983], [9.924, 9.353, 10.344], [0.387, 0.027, 6.54], [6.342, 0.714, 9.101], [3.824, 10.545, 8.317], [8.994, 0.93, 5.934], [7.037, 2.575, 7.396], [6.847, 1.979, 0.125], [10.869, 3.252, 0.626], [0.34, 10.522, 4.014], [6.126, 8.888, 8.692], [0.294, 0.942, 1.919], [3.736, 8.046, 0.843], [10.797, 5.159, 7.738], [4.991, 10.103, 4.421], [5.413, 3.465, 4.431], [3.754, 5.382, 0.553], [7.668, 7.77, 6.848], [0.946, 10.575, 9.218], [7.449, 9.384, 4.829], [0.261, 5.068, 3.143], [1.783, 1.446, 4.761], [6.922, 0.725, 4.286], [6.972, 6.545, 10.477], [9.551, 11.08, 8.37], [10.812, 3.681, 5.773], [0.651, 7.733, 4.0], [9.208, 7.335, 4.792], [10.249, 6.849, 0.351], [6.112, 6.222, 7.986]], "Si": [[8.329, 1.544, 4.529], [6.823, 4.026, 3.812], [2.197, 7.755, 3.705], [9.888, 10.991, 6.763], [2.688, 8.768, 10.915], [6.721, 5.409, 9.356], [8.507, 8.454, 5.644], [5.976, 1.387, 7.613], [10.555, 10.736, 9.627], [10.471, 11.03, 2.815], [10.887, 8.009, 10.572], [3.134, 0.788, 0.518], [5.155, 9.926, 7.735], [6.399, 10.576, 5.149], [0.702, 6.176, 8.458], [5.941, 0.79, 10.691], [2.739, 6.23, 6.135], [3.887, 6.581, 1.601], [0.14, 3.495, 7.344], [3.83, 9.072, 5.138], [6.741, 6.137, 2.677], [1.328, 11.111, 5.167], [0.23, 1.743, 0.497], [6.171, 7.764, 7.431], [1.874, 5.046, 3.408]]}}, "structure_relaxed_by_dft": {"cubic_cell_side_angstrom": 11.059, "positions_angstrom": {"Ca": [[3.658, 2.177, 3.862], [7.381, 8.574, 10.951], [8.608, 3.914, 6.708], [2.655, 1.387, 8.479], [1.92, 9.143, 7.737], [8.387, 2.206, 9.394], [4.65, 9.85, 2.073], [5.199, 4.007, 6.683], [8.542, 5.171, 0.527], [0.033, 2.797, 3.663], [9.914, 7.667, 2.641], [3.766, 5.948, 9.331], [10.827, 5.957, 5.265], [5.247, 3.568, 0.595], [1.166, 4.965, 0.628]], "N": [[2.49, 6.419, 2.576], [6.777, 4.506, 2.106], [4.877, 8.561, 6.572], [3.154, 7.45, 5.067], [6.089, 10.939, 6.731], [8.111, 3.206, 4.449]], "O": [[2.955, 8.113, 9.41], [10.031, 2.656, 8.007], [6.809, 5.697, 4.276], [2.581, 10.082, 5.67], [9.579, 9.406, 6.278], [2.346, 3.651, 2.726], [6.028, 10.409, 0.316], [4.314, 1.378, 10.588], [1.646, 3.139, 7.682], [1.799, 1.663, 11.031], [1.12, 8.372, 0.224], [1.475, 6.774, 7.041], [4.507, 2.027, 7.387], [2.998, 9.095, 3.362], [3.69, 0.954, 1.992], [1.559, 5.503, 9.565], [8.084, 4.525, 9.203], [2.929, 10.289, 0.209], [2.068, 5.125, 5.001], [9.395, 1.071, 3.389], [5.433, 4.359, 9.535], [11.049, 7.51, 8.939], [10.245, 0.892, 10.573], [3.717, 5.521, 7.096], [5.232, 6.877, 2.394], [9.687, 9.766, 2.057], [7.805, 7.078, 1.958], [9.825, 9.274, 10.299], [0.408, 0.056, 6.532], [6.325, 0.702, 9.065], [3.797, 10.477, 8.293], [8.945, 0.927, 5.884], [7.026, 2.554, 7.365], [6.829, 1.979, 0.156], [10.755, 3.239, 0.641], [0.317, 10.465, 4.014], [6.09, 8.81, 8.676], [0.299, 0.916, 1.904], [3.718, 8.021, 0.809], [10.734, 5.114, 7.668], [4.972, 10.035, 4.389], [5.366, 3.482, 4.426], [3.753, 5.352, 0.537], [7.649, 7.736, 6.821], [0.928, 10.477, 9.2], [7.434, 9.342, 4.782], [0.223, 5.058, 3.115], [1.771, 1.462, 4.716], [6.856, 0.755, 4.256], [6.898, 6.463, 10.453], [9.472, 11.01, 8.325], [10.764, 3.625, 5.714], [0.641, 7.69, 4.021], [9.154, 7.269, 4.749], [10.192, 6.757, 0.336], [6.124, 6.147, 7.926]], "Si": [[8.273, 1.557, 4.493], [6.778, 4.035, 3.8], [2.176, 7.729, 3.671], [9.839, 10.938, 6.725], [2.652, 8.74, 10.832], [6.695, 5.343, 9.311], [8.481, 8.406, 5.605], [5.961, 1.368, 7.577], [10.466, 10.652, 9.584], [10.393, 10.949, 2.797], [10.807, 7.944, 10.506], [3.11, 0.814, 0.516], [5.13, 9.851, 7.718], [6.373, 10.522, 5.117], [0.7, 6.136, 8.39], [5.923, 0.788, 10.652], [2.738, 6.194, 6.08], [3.858, 6.566, 1.576], [0.161, 3.449, 7.281], [3.82, 9.021, 5.113], [6.693, 6.138, 2.665], [1.326, 0.005, 5.143], [0.207, 1.735, 0.495], [6.149, 7.704, 7.397], [1.843, 5.03, 3.359]]}}, "run_times": ["melt and quench on the learned potential PET-MAD-S 1.6 (with VASP's single points, to correct its pressure), 6 runs (97 to 102 atoms): 5,430 to 7,553 s each on 4 vCPUs (AMD EPYC).", "r²SCAN+rVV10 relaxation in VASP, 6 runs (97 to 102 atoms): 264 to 732 s each on 16 vCPUs (AMD EPYC, Intel Xeon).", "r²SCAN response to a field in VASP, 4 runs (97 to 102 atoms): 1,170 to 1,928 s each on 16 vCPUs (AMD EPYC, Intel Xeon).", "r²SCAN+rVV10 force constants in VASP, 4 runs (97 to 102 atoms): 440 to 842 s each on 16 vCPUs (AMD EPYC, Intel Xeon).", "r²SCAN+rVV10 elastic constants in VASP, 6 runs (97 to 102 atoms): 867 to 1,200 s each on 16 vCPUs (AMD EPYC, Intel Xeon).", "HSE06 levels in VASP, 4 runs (97 to 102 atoms): 160 to 276 s each on 16 vCPUs (AMD EPYC, Intel Xeon).", "r²SCAN optical spectrum in VASP, 4 runs (97 to 102 atoms): 776 to 939 s each on 16 vCPUs (AMD EPYC)."]}